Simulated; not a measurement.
{"formula": "NaCo2F5", "space_group": "Cmcm", "property": "relaxed structure and formation energy", "method": {"name": "r²SCAN+U (U = 2.3 eV on Co)", "program": "dft", "known_error": "On oxides and halides with a U in our tests, it missed measured formation enthalpies by 0.03 eV per atom and volumes by 1% on average. Its competing phases and elements may have used any of our builds. Put on one zero, their energies agreed within 0.13 meV per atom in nine of ten, but about one magnetic run in fifty ended in another state."}, "notes": ["A learned potential took the relaxation's first steps, and DFT finished it. No distortion of lower symmetry was looked for, except any that an order of spins or orbitals brings, so the crystal may be unstable against one.", "The hull is built from a list of measured and predicted phases of these elements, in the same method. Most of those were relaxed by a learned potential and then loosely by DFT, which in a few left the potential's cell as it was.", "The energies of the metals with a U, and of O₂, F₂ and Cl₂, each have a shift that is fitted to measured formation enthalpies.", "In our tests on fluorides of Cr and Co, the method favoured the metal's higher valence by about 0.2 eV per metal atom, which bears on the energy above the hull.", "A label such as F1 counts that element's sites, in the structure's order.", "The formation energy is relative to bcc Na, Co's fitted energy and F₂'s fitted energy.", "Our list of phases has no other structure of this formula, so none was compared.", "Its gap is called direct or indirect in the zone of the magnetic cell, which is twice as large as the crystal's primitive cell and folds its bands.", "In our tests on five chlorides and bromides, the gap in r²SCAN with a U was up to 1.5 eV too narrow. We have tested no fluoride, whose gap may be several eV too narrow.", "r²SCAN+U can choose the wrong magnetic order, or give one to a crystal that really has none."], "caution": "Some of these results are doubtful; see the notes after them.", "values": {"formation_energy_eV_per_atom": -2.483, "energy_above_hull_meV_per_atom": 48, "band_gap_eV": 4.12, "gap_is_direct": true, "least_direct_gap_eV": 4.12, "density_g_per_cm3": 3.82, "volume_Å3_per_atom": 12.81, "magnetic_order": "antiferromagnetic", "kind_of_order_is_decided_in_this_method": true, "net_moment_μB_per_formula_unit": 0.0, "dimensions_of_bonding": 3, "is_polar": false, "nearest_neighbours_Å": {"Co–F": 2.0, "Na–F": 2.22}, "neighbours": {"Na": "7 F (1 at 2.22, 4 at 2.38 and 2 at 2.70 Å)", "Co": "6 F at 2.00 to 2.16 Å [CoF₆ octahedron, angles 76 to 104°]", "F1": "2 Co at 2.02 Å (140° apart) and 1 Na at 2.22 Å", "F2": "3 Co (2 at 2.03 and 1 at 2.16 Å) and 1 Na at 2.70 Å", "F3": "2 Co at 2.00 and 2.06 Å (103° apart) and 2 Na at 2.38 Å"}, "shortest_distances_of_other_pairs_Å": {"Co–Co": 3.17, "Na–Co": 3.48, "Na–Na": 3.87}, "lowest_mixture_of_other_formulas": [{"formula": "NaCoF3", "space_group": "Pnma", "share_of_atoms": 0.625, "formation_energy_eV_per_atom": -2.63, "structure_is_from": "the Materials Project"}, {"formula": "CoF2", "space_group": "P4_2/mnm", "share_of_atoms": 0.375, "formation_energy_eV_per_atom": -2.363, "structure_is_from": "the Materials Project"}], "energy_above_that_mixture_meV_per_atom": 48}, "structure": {"cell": {"a": 3.871, "b": 10.695, "c": 9.899}, "sites": [["Na", "4c", 0, 0.0893, 0.25], ["Co", "8f", 0, 0.3622, 0.0589], ["F", "4c", 0, 0.2972, 0.25], ["F", "8f", 0, 0.1701, 0.5086], ["F", "8f", 0, 0.4595, 0.6206]], "relaxed_in": "r²SCAN+U (U = 2.3 eV on Co)", "before_relaxation": {"source": "a calculated one from the Alexandria database", "space_group": "Cmcm", "cell": {"a": 3.935, "b": 10.782, "c": 10.042}, "sites": [["Na", "4c", 0, 0.0893, 0.25], ["Co", "8f", 0, 0.3627, 0.0591], ["F", "4c", 0, 0.2979, 0.25], ["F", "8f", 0, 0.1709, 0.5143], ["F", "8f", 0, 0.4584, 0.6202]]}}, "notes_on_the_results": {"notes": ["Through its 7 F, Na shares edges with 2 Na and 6 Co, and corners with 4 Co. Through its 6 F, Co shares edges with 3 Na and 3 Co, and corners with 2 Na and 3 Co (Co–F–Co 140 to 145°).", "Occupations of the d shells' natural orbitals, out of 1 for each spin, with U = 2.3 eV on Co: Co, majority 1.00 × 5 and minority 1.00 × 2, 0.09, 0.08, 0.04.", "The electrons with a U may settle in several states, and this is the lowest that a search found in this cell."]}, "run_times": {"relaxation_and_ground_state": ["The learned potential PET-OMat, first guess at the structure, which DFT may not use (16 atoms): 12 s on 4 vCPUs (Intel Xeon).", "r²SCAN+U single point, 11 runs (16 atoms): from 6 s (30 k-points, light settings) to 53 s (30 k-points, spin-polarised, light settings) on 4 vCPUs (Intel Xeon), summing to 5.1 min.", "r²SCAN+U single point, 10 runs (32 atoms, spin-polarised, light settings): from 6 s (12 k-points) to 19 s (20 k-points) on 16 vCPUs, summing to 1.9 min.", "r²SCAN+U search for the lowest filling of the orbitals, 2 runs (spin-polarised, light settings): 91 s (32 atoms, 8 k-points) and 3.6 min (16 atoms, 12 k-points) on 4 vCPUs (Intel Xeon).", "r²SCAN+U relaxation, 4 runs (spin-polarised): from 11 s (16 atoms, 48 k-points, 8 steps) to 88 s (32 atoms, 96 k-points, 4 steps) on 16 vCPUs, summing to 2.3 min.", "r²SCAN+U single point with band energies, 2 runs (32 atoms, 96 k-points, spin-polarised): 23 s (bands at 37 k-points) and 72 s (bands at 110 k-points) on 16 vCPUs.", "Together these used 2.2 vCPU-hours."]}}